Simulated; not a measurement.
{"formula": "Sr3CuGa3", "space_group": "C2/m", "property": "orbital make-up of the electronic states", "method": {"name": "r²SCAN, with Löwdin's projections of the states", "program": "our DFT code", "known_error": "In our tests on 61 crystals, our DFT code and VASP agreed within 0.05 eV on a centre and 1 point on a share nine times in ten, but another choice of orbitals often changes a share by 10 to 60% of itself, and typically moves a centre by 0.1 eV, or by 0.3 for an early metal's d and 0.7 for a metal's p."}, "notes": ["Our DFT code projects the states on free atoms' orbitals, made orthogonal by Löwdin's method, and our own script averages over energy, so counts and shares are approximate.", "A shell's centre is the mean energy of the middle 80% of its filled states, over all its element's atoms, and its marks are the means around their 10% and 90% points. Its count includes its share of the bonds, so a formally empty shell has one too.", "Energies are from the Fermi level, and states are counted down to −12 eV, or −17 for Ga 4s and Ga 4p. A shell may have gaps between its marks, so its centre is a mean and needn't be a level. Weight in a distant band can pull a mark far out, and the centre too.", "Densities of states are of both spins, and are converged to about 5%, except beside narrow peaks and in dips. Those at the Fermi level are averaged over about 0.1 eV, so beside a steep edge they take in its tail.", "The rest of the states lies in shells that aren't named, such as most elements' outer s, or in no orbital, as between the atoms. Most metals' empty p shells aren't projected on, so their neighbours' counts and shares take in part of that weight.", "The empty d shell of Sr is projected on for the shares, and not for the counts.", "The d shell of Sr is wide enough to take in part of the neighbours' states, so its weight at the Fermi level can be too high."], "structure": {"cell": {"a": 11.871, "b": 4.348, "c": 15.577, "beta": 108.72}, "sites": [["Sr", "4i", 0.0113, 0, 0.3878], ["Sr", "4i", 0.1112, 0, 0.9225], ["Sr", "4i", 0.2406, 0, 0.2333], ["Cu", "4i", 0.2843, 0, 0.6148], ["Ga", "4i", 0.3035, 0, 0.4589], ["Ga", "4i", 0.4013, 0, 0.9216], ["Ga", "4i", 0.4609, 0, 0.7634]], "relaxed_in": "r²SCAN", "starting_structure": "a calculated one from the Alexandria database"}, "values": {"filled_shells": {"Cu 3d": {"electrons_per_atom": 9.7, "centre_eV": -3.11, "lower_mark_eV": -3.5, "upper_mark_eV": -2.6}, "Ga 4s": {"electrons_per_atom": 1.5, "centre_eV": -5.84, "lower_mark_eV": -7.7, "upper_mark_eV": -2.4}, "Ga 4p": {"electrons_per_atom": 2.8, "centre_eV": -1.57, "lower_mark_eV": -4.8, "upper_mark_eV": -0.3}}, "states_at_the_fermi_level_per_eV_per_atom": 0.66, "mean_states_per_eV_per_atom_in_ranges_from_the_fermi_level": {"−1.5 to 0 eV": 0.62, "−0.3 to 0 eV": 0.64, "0 to 0.3 eV": 0.64, "0 to 1.5 eV": 0.57}, "shares_at_the_fermi_level_percent": {"Ga 4p": 52, "Sr 4d": 36, "Cu 3d": 3, "Ga 4s": 2, "the rest": 7}, "states_at_the_fermi_level_per_eV_per_atom_of_its_element": {"Sr 4d": 0.55, "Cu 3d": 0.12, "Ga 4s": 0.033, "Ga 4p": 0.81}}, "ground_state": {"method": "r²SCAN", "program": "our DFT code", "energy_above_hull_meV_per_atom": 60, "magnetic_order": "none"}, "notes_on_the_results": {"notes": ["Within 1.5 eV of the Fermi level the density of states, per eV and atom and averaged over about 0.1 eV, is highest (0.73) at +1.25 eV. Within 1.5 eV of the Fermi level it is lowest (0.36) at +0.75 eV."]}, "run_times": {"this_property": ["Our DFT code, r²SCAN single point with density of states, 2 runs (14 atoms, 9×9×9 k-mesh, 16×16×16 k-mesh for the density of states): 4.9 to 5.5 min each on 16 vCPUs (AMD EPYC).", "Of these, the runs added for the analysis of the shells (methods run: r²SCAN) used 87 vCPU-minutes.", "Of these, the runs added for the analysis of the Fermi level (methods run: r²SCAN) used 78 vCPU-minutes.", "A calculation may also rest on runs that weren't added for it."]}}